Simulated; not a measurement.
{"formula": "Ni12ZnB5", "space_group": "Immm", "property": "plasma frequency and Fermi velocity", "method": {"name": "r²SCAN", "program": "The DFT code and BoltzTraP2 26.3.1", "known_error": "In our tests on 28 metals, its plasma frequencies missed the measured ones by 13% in the median and were mostly too high, most of all in the magnets Fe and FeSn, at 1.7 and 2.6 times the measured."}, "notes": ["BoltzTraP2 interpolated the bands from 1530 irreducible k-points. The sums over the Fermi surface are at 300 K, without spin–orbit coupling. The plasma frequency is Drude's, unscreened. All electrons are taken to have one mean free path λ, which isn't calculated. Correlations that make electrons heavier are left out."], "structure": {"cell": {"a": 6.624, "b": 6.651, "c": 7.456}, "sites": [["Ni", "8l", 0, 0.1873, 0.2748], ["Ni", "8m", 0.3109, 0, 0.1776], ["Ni", "8n", 0.2168, 0.3174, 0], ["Zn", "2a", 0, 0, 0], ["B", "2c", 0.5, 0.5, 0], ["B", "4h", 0, 0.3501, 0.5], ["B", "4j", 0.5, 0, 0.3808]], "relaxed_in": "r²SCAN", "starting_structure": "a calculated one from the Alexandria database"}, "values": {"plasma_frequency_eV": 2.32, "rms_fermi_velocity_1e5_m_per_s": 2.07, "resistivity_times_mean_free_path_1e-16_ohm_m2": 20.8, "lowest_plasma_frequency_eV": 2.05, "highest_plasma_frequency_eV": 2.52, "resistivity_times_mean_free_path_along_best_axis_1e-16_ohm_m2": 18.0, "resistivity_times_mean_free_path_along_worst_axis_1e-16_ohm_m2": 25.9}, "ground_state": {"method": "r²SCAN", "program": "dft", "energy_above_hull_meV_per_atom": 41, "magnetic_order": "none"}, "notes_on_the_results": {"notes": ["The plasma frequency is 2.52 eV along a, 2.38 along b and 2.05 along c, with a root mean square of 2.32. On their own k-mesh, these sums have 0.44 states per eV and atom at the Fermi level.", "The resistivity times λ is 18.0 × 10⁻¹⁶ Ω m² along a, 19.9 along b and 25.9 along c, with a harmonic mean of 20.8."]}, "run_times": {"this_property": ["r²SCAN single point with band energies, 9 runs (18 atoms, 288 k-points): from 12 s (bands at 89 k-points) to 39 s (bands at 591 k-points) on 16 vCPUs (AMD EPYC), summing to 3.9 min.", "BoltzTraP2, band interpolation and Boltzmann transport, 4 runs (18 atoms, 9 bands): from 6 s (591 irreducible k-points) to 13 s (1,530 irreducible k-points) on 4 vCPUs (Intel Xeon), summing to 34 s.", "Together these used 65 vCPU-minutes."]}}